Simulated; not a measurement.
{"formula": "C10H16N4O2", "space_group": "P-1", "property": "refractive index and optical absorption", "method": {"name": "r²SCAN+rVV10 by independent particles, moved to HSE06's gap, without excitons, local fields, phonons or spin–orbit coupling", "program": "dft", "known_error": "In our tests on three crystals of molecules or rare-gas atoms the refractive index was 6 to 9% too high, partly because their relaxed cells are denser than the measured ones."}, "notes": ["Local fields, which are strong in a molecule or a molecular ion, would lower the index most along its bonds, and can halve the birefringence, though they hardly changed a carbonate's.", "The onsets rest on HSE06's gap, which is too narrow in such crystals, and leave out excitons, which lower a real edge and so take back much of that error, or reverse it. In our two tests, that gap lay 0.3 and 0.4 eV above the measured edge of absorption.", "Coordinates of k are in the reciprocal axes of the conventional cell.", "The remaining notes are on the crystal's structure and ground state.", "In a crystal of molecules, the gap in r²SCAN+rVV10 was typically 35 to 45% narrower than by G₀W₀ in our tests."], "structure": {"cell": {"a": 7.247, "b": 8.578, "c": 8.578, "alpha": 93.16, "beta": 101.66, "gamma": 101.08}, "sites": [["C", "2i", 0.061, 0.3716, 0.1837], ["C", "2i", 0.0797, 0.1614, 0.696], ["C", "2i", 0.1718, 0.8209, 0.0005], ["C", "2i", 0.1629, 0.2128, 0.5533], ["C", "2i", 0.2479, 0.0746, 0.9437], ["C", "2i", 0.2659, 0.3877, 0.5854], ["C", "2i", 0.34, 0.3509, 0.8805], ["C", "2i", 0.3821, 0.9983, 0.1792], ["C", "2i", 0.4035, 0.8134, 0.6209], ["C", "2i", 0.4215, 0.4101, 0.7386], ["H", "2i", 0.013, 0.6394, 0.7175], ["H", "2i", 0.0269, 0.7677, 0.2869], ["H", "2i", 0.008, 0.0365, 0.6796], ["H", "2i", 0.0453, 0.193, 0.4476], ["H", "2i", 0.1305, 0.4952, 0.1803], ["H", "2i", 0.1654, 0.2944, 0.1958], ["H", "2i", 0.1605, 0.4615, 0.598], ["H", "2i", 0.2459, 0.428, 0.9129], ["H", "2i", 0.2641, 0.1381, 0.5324], ["H", "2i", 0.3288, 0.4279, 0.485], ["H", "2i", 0.3075, 0.7712, 0.6994], ["H", "2i", 0.3237, 0.8189, 0.5001], ["H", "2i", 0.4555, 0.3523, 0.9836], ["H", "2i", 0.4921, 0.5357, 0.7695], ["H", "2i", 0.4685, 0.6567, 0.278], ["H", "2i", 0.4951, 0.2652, 0.3814], ["O", "2i", 0.0754, 0.6696, 0.966], ["O", "2i", 0.4952, 0.0263, 0.3256], ["N", "2i", 0.1428, 0.9253, 0.8952], ["N", "2i", 0.2286, 0.1878, 0.8427], ["N", "2i", 0.2892, 0.8467, 0.1444], ["N", "2i", 0.3712, 0.1168, 0.0877]], "relaxed_in": "r²SCAN+rVV10", "starting_structure": "a measured one from the Crystallography Open Database"}, "values": {"refractive_index_at_long_wavelengths": 1.68, "electronic_permittivity": 2.84, "refractive_index_at_589_nm": 1.71, "refractive_index_at_589_nm_by_polarisation": {"at 27° from a": 1.55, "at 59° from b": 1.75, "at 39° from b": 1.82}, "birefringence_at_long_wavelengths": 0.248, "birefringence_at_589_nm": 0.277, "abbe_number": 37, "onset_of_direct_absorption_at_1_per_μm_eV": 5.35, "onset_above_band_gap_eV": 0.02, "onset_of_direct_absorption_at_10_per_μm_eV": 5.39, "direct_absorption_at_589_nm_per_μm": 0, "efficiency_of_an_ideal_solar_cell_0.5_μm_thick_by_direct_absorption_percent": 0.0}, "ground_state": {"method": "r²SCAN+rVV10", "program": "dft", "energy_above_hull_meV_per_atom": 167, "magnetic_order": "none"}, "notes_on_the_results": {"notes": ["Every transition is moved up by 0.92 eV, which makes the least direct gap 5.35 eV, as in HSE06. The band gap in HSE06 is 5.33 eV, and without phonons nothing is absorbed between the two.", "The transition across r²SCAN+rVV10's least direct gap, at the zone-boundary point k = (0.5, −0.5, 0), is forbidden or nearly so: its Kane energy 2|p|²/m is under 0.01 eV. The first transition at that point whose mean Kane energy is 1 eV or more lies 0.19 eV higher. But absorption is strong just above that gap, so the transition across the least direct gap doesn't describe the edge.", "Some polarisation reaches 1 per μm at 5.35 eV, and at 5.52 eV all of them do, a spread of 0.17 eV. The first polarisation lies at 35° from b and the last at 20° from a, 82° apart.", "Up to 12 eV, the mean ε₂, smoothed by 0.1 eV, has peaks of 4.3 at 5.6 eV, 4.8 at 7.0 eV and 0.55 at 8.1 eV.", "The remaining notes are on the crystal's structure and ground state.", "Its volume ends 6% smaller than in the measured structure from which it began. The calculation leaves out thermal and zero-point expansion.", "Another structure of this formula, a measured one (COD 2234419) in space group P-1 too, made of separate C₅H₈ON₂ molecules, lies 13 meV per atom below the crystal."]}, "run_times": {"this_property": ["HSE06 single point with band energies (64 atoms, 12 k-points, bands at 6 k-points): 58 s on 16 vCPUs (Intel Xeon).", "r²SCAN+rVV10 single point with independent-particle optics (64 atoms, 36 k-points, 225 bands, k·p interpolation between the k-points): 23 s on 16 vCPUs (AMD EPYC).", "r²SCAN+rVV10 single point with independent-particle optics (64 atoms, 36 k-points, 1 k-point for the optics, 91 empty bands): 15 s on 16 vCPUs (AMD EPYC).", "Together these used 26 vCPU-minutes."]}}